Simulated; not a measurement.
{"formula": "Tm4Ni2InGe4", "space_group": "C2/m", "property": "Bader charges", "method": {"name": "r²SCAN, with Bader's analysis of the density", "program": "our DFT code", "known_error": "In our tests on ten compounds of lanthanides with 4f in the core, our DFT code's charge on the lanthanide was 0.03 to 0.08 e higher than VASP's, and no other element's differed by more."}, "notes": ["Sites are numbered by element in the order of the structure's list, and are given only where an element's atoms differ by 0.05 e or more.", "A Bader charge is not an oxidation state: in a salt it's usually smaller, and in an alloy it also counts how the atoms share the space.", "Our own script averages the atoms' charges, and gives any maximum of the density on a bond between two like atoms of a non-metal or metalloid to those atoms.", "Electrons between the atoms, as in an electride, count as an atom's unless the density has a maximum there.", "The remaining notes are on the crystal's structure and ground state.", "Tm is calculated as trivalent, with its 4f electrons held in the core, so their moment and levels are left out. Its PAW file is pslibrary's, regenerated with an added f projector that was set by agreement with VASP."], "values": {"mean_charges_e": {"Tm": 1.53, "Ni": -0.57, "In": -0.49, "Ge": -1.12}, "charges_of_unlike_sites_e": {"Ge1": -1.16, "Ge2": -1.08}, "mean_basin_volumes_Å3": {"Tm": 15.8, "Ni": 15.1, "In": 26.5, "Ge": 22.1}}, "structure": {"cell": {"a": 15.249, "b": 4.169, "c": 6.929, "beta": 108.68}, "sites": [["Tm", "4i", 0.3442, 0, 0.0623], ["Tm", "4i", 0.4072, 0, 0.6071], ["Ni", "4i", 0.2166, 0, 0.6455], ["In", "2a", 0, 0, 0], ["Ge", "4i", 0.065, 0, 0.6631], ["Ge", "4i", 0.2031, 0, 0.2698]], "relaxed_in": "r²SCAN", "starting_structure": "a measured one from the Crystallography Open Database"}, "ground_state": {"method": "r²SCAN", "program": "our DFT code", "energy_above_hull_meV_per_atom": 0, "magnetic_order_without_4f_moments": "none"}, "run_times": {"this_property": ["Our DFT code, r²SCAN single point with Bader charges (11 atoms, 432 k-points): 22 s on 16 vCPUs (AMD EPYC)."]}}